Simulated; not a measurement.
{"film": "CoSi2", "face": "CoSi₂(110)", "precursor": "Co(acac)2", "co_reactants": ["SiH3Cl"], "abbreviations": {"Hacac": "acetylacetone (enol), C5H8O2", "acac": "acetylacetonate, C5H7O2"}, "about": "A calculated cycle of thermal atomic layer deposition (ALD), in growth on one face of the film itself, so it says nothing of nucleation on another material. Its values are calculated, and use a measurement only where they say so. The precursor and the process may never have been tried, and volatility wasn't calculated. * marks an adsorbed species, (g) a gas and (s) a solid. Formulas show which atoms are joined, and no multiple bonds.", "caveat": "In rev-vdW-DF2's tests of this slab with Cl, CO and an adatom, a finer k-mesh than the energies' moved an energy of adsorption by up to 0.03 eV (1.8%), a wider cell (where the site was the same) by 0.02 eV (1.3%), and more held layers by 0.03 eV (1.8%), where the percentages are of those energies' mean size.", "series": ["Thermal ALD on CoSi₂(110) with SiH3Cl, in which the metal's precursor changes", "Thermal ALD on CoSi₂(110) from Co(acac)2, in which the co-reactant changes", "Thermal ALD from Co(acac)2 and SiH3Cl, in which the film or its face changes"], "conditions": "Co(acac)2 at 10 Pa for 2 s, then SiH3Cl at 100 Pa for 10 s, each followed by 5 s in vacuum.", "method": {"slab": "The slab was cut from the crystal at rev-vdW-DF2's lattice (a = 5.349 Å), and is 7.6 Å thick, with its lowest 60% of atoms held and Co and Si outermost. In rev-vdW-DF2 its surface energy is 16% above that of the lowest face that was tried, (111), at chemical potentials midway between those of the film's equilibria with its two neighbouring solids.", "dft": "Plane-wave PAW DFT in our DFT code. Each adsorbed fragment and each step was calculated alone on a slab about 11 to 14 Å wide. Learned potentials proposed poses and paths, and rev-vdW-DF2 gave the structures and the adsorbates' harmonic vibrations. r²SCAN+rVV10, optB88-vdW and RPBE are single points on those. optB88-vdW is close kin to rev-vdW-DF2, so their agreement shows little. RPBE has no dispersion, and can leave a molecule unbound on those structures, which acts as a false barrier to its landing, so its kinetics means little for bulky precursors.", "network": "The steps were listed by rule: the loss of each ligand, the scissions of small fragments, chosen transfers of H and of ligands, and the ways to volatile products. A step outside that list may be faster. A metal complex or silane that any of our cycles doses is taken only in the pose in which it lands, even where a step makes it on the face. Some have a form that is lower by 0.2 to about 2 eV, so such a step can be far too slow. A larger ligand breaks down only by the one or two routes that a rough search with the learned potential PET-MAD found easiest, and takes H in one order. That choice matters: for one Ru precursor, adding other cycles' carbon fragments cut the growth 7 to 600 times, and the precursor's own deposition thousands of times.", "rates": "Harmonic transition-state theory, on the adsorbates' own modes less a saddle's lowest, with those under 50 cm⁻¹ raised to that, and ideal gases with their full entropy. There's no tunnelling, and equivalent paths count once. Diffusion and a molecule's landing in its adsorbed state are assumed to have no barrier. An atom joins or leaves a solid, with no barrier, as a bare adatom. On a flat face a lone one usually lies well above the solid, so the last ligand may leave more easily at a real step or island. A metal atom can also do so with one of the face's O, as at a kink, and in a further run with one halogen. Either can give etching, which may or may not be real. Where DFT's layers of a compound film's own elements, or of Al or Zn, gather into islands, atoms also pass straight between those and the solids, which can speed etching as well as growth, though a step's values are a lone adatom's. Other atoms first have to leave theirs.", "simulation": "Our own mean-field rate equations, with 15 sites a nm² and nothing fitted to measurements, ran from the clean face for up to 100 cycles. Residues can go on building up for thousands, so even a growth that isn't marked as still changing may later fall, or stop. By-products never return, one with a metal, Si or B but no C or H leaves no faster than its vapour pressure in that functional allows (where it isn't also a reactant, and the calculated solids and 100 Pa of O2 can make it up; RPBE's is often many powers of ten above the others', and can give false etching), and the face keeps its structure. In a cycle, residues stay on top and block the face, and a solid that their chemical potentials favour is only noted. The precursor was also run by itself, on the steps that all its cycles on this face share, and once more with its metal's carbides, nitrides, oxides and phosphides free to grow and one atomic layer of the film within reach. Any carbon of its own can also become graphite, with no barrier, in a third such run, and in no other. In those three its own O, and its N except on a nitride, are crowded as its other fragments are. No other solid has a surface of its own, so the model can miss the growth of an oxide that ends a real window. The cycles ended sooner only where they repeated exactly, or were very slow to integrate. Any others are marked as still changing if their deposit varied by over 5% plus 0.005 atoms a nm² in the last 30, unless they swing. A swing's mean can depend on the time steps. The metal and each calculated compound of the film's two elements can grow, with no barrier to nucleation or to mixing, though a bare metal atom reaches a compound only through its pure solid, and one atomic layer of the earlier film can react in each cycle, or in the whole of a reactant's run by itself. Many windows rest on that depth. Si or B that nothing takes up stays adsorbed, so its dose limits itself by assumption. Bare foreign adatoms that are under 1e-20 a site name no solid, unless the face also holds islands of them, or bare carbon chains.", "crowding": "A fragment's binding weakens as in DFT's layers of it, or of one with the same two or more atoms other than H, and steeply beyond the densest, which a small cell can make too sharp for a large ligand. Any other, and NH3, is raised by the layer's spreading pressure times its van der Waals footprint, and if it's volatile by at most its binding. Any attraction in DFT's layers is left out, unless single atoms gather into islands. A gas with a calculated vapour pressure counts as volatile above 1e-4 Pa, a sharp switch that can itself start or stop the growth. Only this cycle's own layers lend their curves, so another cycle on this face may crowd the same fragment differently. A molecule that may lie on top of the layer takes almost no room, so one that evaporates slowly can pile up past a layer. A metal complex's saddle is raised as its reactants are, and any other by the mean of its two sides. There are no hydrogen bonds between unlike species, so NH3 and H2O are hindered too much. In 5678 of our rev-vdW-DF2 calculations of a fragment or a saddle in a layer of another, made after this rule was chosen, the mean rise was 0.52 eV, and 0.80 eV by this rule, whose mean error was 0.50 eV (77% of the rises' mean size). 40% of those layers were of O, CO, Cl or F, and 75% on pure metals. A full layer can jam, since a step's products need their whole size in it, which can give a false lack of growth. Growth can be very sensitive to those sizes: making one residue 7% smaller cut one cycle's a hundredfold, and giving fragments that differ only in H their own sizes, in place of one, moved some onsets by over 200 K, in several functionals alike. The model also assumes that H crowds only H, that bare metal atoms crowd only each other, that a co-reactant's own O, N, halogen, Si, B, Al or Zn species crowd only each other (but for O beside a halide or oxide precursor), and that all the rest crowd each other. In DFT's layers those groups do crowd each other. The assumption stands in for a real layer's defects and for reactions on top of it, so the groups' amounts can add up to more than a real face holds. One further run has a single group. Where a layer was calculated in two cells, and its lone fragment binds more strongly in the wider one than in the narrower, that gain is left out, as is any smaller repulsion."}, "checks_against_measurements": ["This model missed our pass mark against published processes (70% of each outcome right, and temperatures within 50 K, better than guessing their median and 75% in order). So did an earlier version, whose cases guided its changes. It ran at its own doses, on flat faces, and is fitted to no case, but wasn't built blind to any. Growth counted, self-limited or not, at any temperature that the paper tried, unless one foreign solid stayed favoured. The figures are rev-vdW-DF2's. Its new cases are too few for a pass. Of 6 processes that grew the metal, it grew it in 3, but all of those are just old cases with one more dose. In 6 that grew an oxide or a nitride, it grew no metal, but nothing else either. For 7 precursors, its temperatures of decomposition were a mean 219 K from the published ones (42% of the absolute temperature; +162 K with its sign), or 120 K (23%; +40 K) if their carbon can become graphite, against 85 K for guessing their median. Many of the published ones are only upper bounds, and one is disputed. On the old cases, which are no test of the changes, it grew the metal in 19 of the 24 that did (RPBE in 4, and rev-vdW-DF2 in 2 if every adsorbate crowds every other), and wrongly in 3 of the 11 that didn't. It was off by 78 K (16%; +58 K) in 18 lowest reported temperatures of growth, against 47 K for guessing, and by 267 K (50%; +255 K) in 8 of decomposition, or 126 K (24%; +37 K) with graphite, against 86 K. Temperatures outside 50 to 650 °C count as those ends, and without graphite 9 of the 15 precursors didn't decompose below 650 °C. Most of the processes that grew the metal burn the ligands of Ru, Rh or Ir, and none confirms the model's growth from a chloride, or of a silicide or an aluminide.", "The model also missed our pass mark on published processes for Co, Cu, Ni, Pt, W and four nitrides, with no silicide or aluminide among them. They were listed beforehand, but the model was then changed after runs on closely related cycles, and a few weren't calculated. In rev-vdW-DF2 it grew the metal in 13 of 15 that did (7 if every adsorbate crowds every other, and 4 in RPBE), though two of those were only a Cu precursor's own decomposition. The count stayed at 13 until more of nitrogen's steps were added, which made it 14, but that came after these results had been seen, so the gain is no test. It grew the metal in just 2 of 12 more that had been set aside as poorer tests. It grew a conducting nitride in 2 of 10 that did, and only from 450 °C. Of 28 that gave an oxide, another nitride or nothing, it wrongly grew the conductor in 11 (4 with that crowding), and nothing in 14. With O₂ or O₃ as the only co-reactant, all 12 processes of Co, Cu, Ni and W really gave oxides, but it gave the metal in 7. It was off by a mean 122 K (23% of the absolute temperature; +89 K with its sign) in 11 lowest reported temperatures of growth, most of all on the nitrides, against 79 K for guessing their median. In 11 temperatures of decomposition, many only bounds and none on Cu or Ni, it was off by 264 K (51%; +264 K), or 135 K (26%; +84 K) with graphite, against 66 K. Those figures count as 650 °C the 2 that didn't grow below that, and the 7 that didn't decompose (1 with graphite).", "Against the tabulated enthalpies of 26 whole reactions of 12 precursors (halides, carbonyls and RuO₄), for each molecule of precursor, the mean absolute error was 1.57 eV (47% of the mean size) in rev-vdW-DF2, 1.59 (47%) in r²SCAN+rVV10, 1.94 (57%) in optB88-vdW and 1.76 (52%) in RPBE. Every one was too far uphill in every method, so the methods' spread doesn't show this error. VASP repeated three of them in all but RPBE, and was a further 0.05 to 0.36 eV uphill (2% to 13% of the error). In rev-vdW-DF2, 93 differences between them of over 0.3 eV (5.1 on average) were 15% off, and 95% had the right sign. So rev-vdW-DF2 missed our pass mark (0.5 eV and 15%). For 3 that burn two precursors' ligands, the mean absolute error was 5.53 eV (8.9% of the mean size) in rev-vdW-DF2, 4.46 (7.1%) in r²SCAN+rVV10, 5.67 (9.1%) in optB88-vdW and 4.88 (7.8%) in RPBE. So rev-vdW-DF2 missed our pass mark (the same).", "Against 15 barriers of small molecules on Ru, Rh, Ir and NiAl, derived from measurements (three are those of functionals that match molecular beams, one of them RPBE), the mean absolute error was 0.41 eV (46% of the mean size) in rev-vdW-DF2, 0.50 (55%) in r²SCAN+rVV10, 0.35 (39%) in optB88-vdW and 0.16 (18%) in RPBE. On average rev-vdW-DF2 put the 7 from the gas 0.56 eV (77%) too low, the 5 splittings on the surface 0.29 eV (31%) too low and the 3 recombinations 0.28 eV (22%) too high. In rev-vdW-DF2, 29 differences between them of over 0.2 eV (0.87 on average) were 58% off, and 86% had the right sign. So rev-vdW-DF2 missed our pass mark (0.2 eV and 25%, with differences under 50% off and 85% right in sign). RPBE met it. Trends between faces are barely tested. No measured case had a halogen, a precursor or a large ligand, or was on Mo or a silicide.", "Against 9 binding energies of H, O and small molecules on Ru, Rh and Ir, derived from measurements, the mean absolute error was 0.33 eV (29% of the mean size) in rev-vdW-DF2, 0.49 (43%) in r²SCAN+rVV10, 0.33 (29%) in optB88-vdW and 0.29 (25%) in RPBE. In rev-vdW-DF2, all of them were too strong. RPBE's error is mostly that of NH₃ and two alkanes, which it binds too weakly or not at all. In rev-vdW-DF2, 7 differences between them of over 0.2 eV (0.61 on average) were 25% off, and 100% had the right sign. So rev-vdW-DF2 missed our pass mark (0.2 eV and 25%, with differences under 50% off and 85% right in sign). Trends between faces are barely tested. No measured case had a halogen, a precursor or a large ligand, or was on Mo or a compound."], "this_network": {"fragments": 99, "steps": {"with a saddle": 132, "with no saddle on their lowest proposed path": 1, "with an estimated top": 3, "dropped, since a fragment of theirs falls apart by itself": 2}, "layers": 17}, "how_steps_are_given": "Each functional's list is the reaction energy and the barrier (electronic, in eV), and log10 of the rate constant per second at 200, 300 and 400 °C. All are for the bare face, and count from reactants that lie apart, so crowding changes them. A rate is the constant times each reactant's coverage, and a landing's is for one site at its dose's pressure. The bonds and the prefactor are rev-vdW-DF2's, and the prefactor goes with the electronic barrier at 300 °C. The lists of fastest steps rank only scissions, chosen transfers and desorption, and not additions or most other reverse steps, which may be faster.", "cycle": {"simulation": "rev-vdW-DF2's at 400 °C", "outcome": "no growth of CoSi2, with solid SiC favoured", "route": "A closed route for one unit of film, which doesn't run at any useful rate. It's pieced together from the commonest steps in any of that simulation's cycles, with a preference for taking up a co-reactant and for ordinary by-products.", "net": {"reaction": "Co(acac)2(g) + 4 SiH3Cl(g) → CoSi2(s) + 3/2 CH3CCC(CH3)O(g) + 2 SiCl2(g) + 5/2 CO(g) + 17/2 H2(g)", "electronic energy, and free energy at 200, 300 and 400 °C with each gas at 1 bar, in eV": {"rev-vdW-DF2": [7.52, 0.11, -1.21, -2.54], "r²SCAN+rVV10": [9.46, 2.05, 0.73, -0.6], "optB88-vdW": [7.8, 0.39, -0.93, -2.26], "RPBE": [6.88, -0.53, -1.85, -3.18]}, "agreement": "The functionals disagree on the sign at 300 °C, where they differ by up to 2.58 eV, or 219% of its mean size.", "by_other_methods": {"about": "Enthalpy at 298 K, partly from measurement. The gases and the solid's free atoms are in each method, in Gaussians, with rev-vdW-DF2's vibrations. The atoms condense by their elements' measured enthalpies of sublimation (CRC Handbook, 2000), and a compound forms from its elements in rev-vdW-DF2. It has no spin–orbit coupling, whose lowering of a heavy atom would put deposition further downhill. No rate or simulation uses it. Against the tabulated enthalpies of 12 reductions of gaseous halides and oxides by H₂, the mean absolute error was 0.46 eV (20% of the mean size) in ωB97M-V, 0.55 (23%) in ωB97M(2) and 0.35 (15%) in CCSD(T). So ωB97M-V missed our pass mark (0.5 eV and 15%). On the 26 reactions by which the slabs' methods were checked, the mean absolute error was 0.72 eV (21% of the mean size) in ωB97M-V, 0.85 (25%) in ωB97M(2) and 0.32 (9.4%) in CCSD(T). On the 3 that burn ligands, the mean absolute error was 1.68 eV (2.7% of the mean size) in ωB97M-V, 1.68 (2.7%) in ωB97M(2) and 0.32 (2.1%) in CCSD(T) (on the 1 that gave a value). No scored case had Rh or Ir. The double hybrid ωB97M(2) can break down on Ni and Co complexes: it gives 4.0 eV for Ni(CO)4 → Ni + 4 CO, over twice CCSD(T)'s 1.9. No scored case had Co.", "enthalpy_at_25_°C_eV": {"ωB97M-V": 6.68, "ωB97M(2)": 6.77}}}, "doses": [{"dose": "Co(acac)2", "sum": "Co(acac)2(g) + 2 Si* → CoSi2(s) + 3/2 CH3CCC(CH3)O(g) + 1/2 CH2CCCCH* + 7/4 H2(g) + 5/2 O*", "steps": [{"step": "Co(acac)2(g) → Co(acac)2*", "rev-vdW-DF2": [-3.08, 0.0, 3.7, 3.7, 3.6], "r²SCAN+rVV10": [-3.24, 0.0, 3.7, 3.7, 3.6], "optB88-vdW": [-3.13, 0.0, 3.7, 3.7, 3.6], "RPBE": [-0.18, 0.0, -2.6, -2.8, -2.9]}, {"step": "Co(acac)2* → Co(acac)* + acac*", "rev-vdW-DF2": [-1.63, 0.94, 3.5, 5.3, 6.5], "r²SCAN+rVV10": [-1.48, 0.51, 8.1, 9.1, 9.7], "optB88-vdW": [-1.41, 0.9, 4.0, 5.6, 6.8], "RPBE": [-1.59, 0.23, 11.1, 11.5, 11.8], "bonds_at_the_saddle": "Co–O 2.28 Å", "log10_prefactor": 13.6}, {"step": "Co(acac)* → Co(CH3C(O)CC(CH3)O)* + H*", "note": "Its top is the highest of several saddles.", "rev-vdW-DF2": [-0.03, 0.65, 6.7, 7.8, 8.6], "r²SCAN+rVV10": [-0.09, 0.73, 5.8, 7.1, 8.0], "optB88-vdW": [0.02, 0.7, 6.1, 7.4, 8.2], "RPBE": [-0.14, 0.53, 8.0, 8.9, 9.6], "bonds_at_the_saddle": "C–H 1.11 Å", "log10_prefactor": 13.5}, {"step": "Co(CH3C(O)CC(CH3)O)* → Co* + CH3C(O)CC(CH3)O*", "rev-vdW-DF2": [-0.48, 0.37, 8.7, 9.4, 9.9], "r²SCAN+rVV10": [-0.53, 0.36, 8.7, 9.4, 9.9], "optB88-vdW": [-0.57, 0.3, 9.3, 9.9, 10.3], "RPBE": [-0.43, 0.15, 10.9, 11.2, 11.5], "bonds_at_the_saddle": "Co–C 2.70 Å", "log10_prefactor": 12.6}, {"step": "acac* → CH3C(O)CC(CH3)O* + H*", "rev-vdW-DF2": [0.21, 0.66, 8.1, 9.1, 9.8], "r²SCAN+rVV10": [0.15, 0.7, 7.6, 8.6, 9.4], "optB88-vdW": [0.2, 0.67, 7.9, 8.9, 9.7], "RPBE": [0.23, 0.73, 7.3, 8.4, 9.2], "bonds_at_the_saddle": "C–H 1.88 Å", "log10_prefactor": 14.8}, {"step": "CH3C(O)CC(CH3)O* → CH3CCC(CH3)O* + O*", "times": "2", "rev-vdW-DF2": [-0.99, 0.58, 7.4, 8.4, 9.2], "r²SCAN+rVV10": [-1.04, 0.54, 7.8, 8.8, 9.5], "optB88-vdW": [-1.01, 0.68, 6.2, 7.5, 8.4], "RPBE": [-1.11, 0.47, 8.6, 9.4, 10.0], "bonds_at_the_saddle": "C–O 1.72 Å", "log10_prefactor": 13.5}, {"step": "CH3CCC(CH3)O* → CH3CCCCH3* + O*", "times": "1/2", "rev-vdW-DF2": [-0.79, 0.74, 4.8, 6.1, 7.0], "r²SCAN+rVV10": [-0.84, 0.65, 5.8, 6.9, 7.6], "optB88-vdW": [-0.82, 0.85, 3.7, 5.2, 6.2], "RPBE": [-0.79, 1.11, 0.9, 2.8, 4.2], "bonds_at_the_saddle": "C–O 1.54 Å", "log10_prefactor": 12.6}, {"step": "CH3CCC(CH3)O* → CH3CCC(CH3)O(g)", "times": "3/2", "rev-vdW-DF2": [3.11, 3.11, -12.3, -6.6, -2.7], "r²SCAN+rVV10": [3.43, 3.43, -15.7, -9.4, -5.1], "optB88-vdW": [3.11, 3.11, -12.3, -6.6, -2.7], "RPBE": [1.78, 1.78, 1.9, 5.0, 7.2], "log10_prefactor": 20.7}, {"step": "CH3CCCCH3* → CH3CCCCH2* + H*", "times": "1/2", "rev-vdW-DF2": [0.08, 0.54, 7.4, 8.2, 8.7], "r²SCAN+rVV10": [-0.12, 0.38, 9.2, 9.6, 10.0], "optB88-vdW": [0.07, 0.65, 6.2, 7.2, 7.9], "RPBE": [0.29, 0.95, 3.1, 4.6, 5.7], "bonds_at_the_saddle": "C–H 1.56 Å", "log10_prefactor": 12.9}, {"step": "CH3CCCCH2* → CH2CCCCH2* + H*", "times": "1/2", "rev-vdW-DF2": [0.37, 0.73, 6.2, 7.3, 8.0], "r²SCAN+rVV10": [0.3, 0.74, 6.0, 7.2, 8.0], "optB88-vdW": [0.51, 0.88, 4.5, 5.9, 6.9], "RPBE": [0.69, 1.02, 3.0, 4.7, 5.9], "bonds_at_the_saddle": "C–H 1.72 Å", "log10_prefactor": 13.6}, {"step": "CH2CCCCH2* → CH2CCCCH* + H*", "times": "1/2", "rev-vdW-DF2": [0.18, 0.6, 7.4, 8.4, 9.0], "r²SCAN+rVV10": [0.01, 0.55, 8.0, 8.8, 9.4], "optB88-vdW": [0.26, 0.67, 6.7, 7.8, 8.6], "RPBE": [0.29, 0.75, 5.9, 7.1, 8.0], "bonds_at_the_saddle": "C–H 1.73 Å", "log10_prefactor": 13.7}, {"step": "2 H* → H2*", "times": "7/4", "rev-vdW-DF2": [0.13, 0.34, 10.7, 11.4, 11.8], "r²SCAN+rVV10": [0.29, 0.49, 9.2, 10.1, 10.7], "optB88-vdW": [0.09, 0.34, 10.7, 11.4, 11.8], "RPBE": [0.07, 0.31, 11.1, 11.7, 12.1], "bonds_at_the_saddle": "H–H 1.38 Å", "log10_prefactor": 14.4}, {"step": "H2* → H2(g)", "times": "7/4", "rev-vdW-DF2": [0.39, 0.39, 11.3, 11.8, 12.2], "r²SCAN+rVV10": [0.52, 0.52, 9.9, 10.7, 11.2], "optB88-vdW": [0.36, 0.36, 11.6, 12.1, 12.4], "RPBE": [0.22, 0.22, 13.0, 13.1, 13.1], "log10_prefactor": 15.3}, {"step": "Co* → Co(s)", "reaction_energy_eV": {"rev-vdW-DF2": 1.18, "r²SCAN+rVV10": 1.08, "optB88-vdW": 1.07, "RPBE": 1.26}}, {"step": "Co(s) + Si* → CoSi(s)", "reaction_energy_eV": {"rev-vdW-DF2": -1.18, "r²SCAN+rVV10": -0.94, "optB88-vdW": -1.02, "RPBE": -1.03}}, {"step": "CoSi(s) + Si* → CoSi2(s)", "reaction_energy_eV": {"rev-vdW-DF2": -0.18, "r²SCAN+rVV10": -0.16, "optB88-vdW": -0.19, "RPBE": -0.08}}]}, {"dose": "SiH3Cl", "sum": "1/2 CH2CCCCH* + 4 SiH3Cl(g) + 5/2 O* → 2 SiCl2(g) + 5/2 CO(g) + 27/4 H2(g) + 2 Si*", "steps": [{"step": "CH2CCCCH* → CH2CCC* + CH*", "times": "1/2", "rev-vdW-DF2": [0.23, 1.3, 0.3, 2.6, 4.3], "r²SCAN+rVV10": [0.05, 1.39, -0.7, 1.8, 3.6], "optB88-vdW": [0.2, 1.17, 1.7, 3.8, 5.3], "RPBE": [0.09, 1.16, 1.7, 3.8, 5.3], "bonds_at_the_saddle": "C–C 2.39 Å", "log10_prefactor": 14.0}, {"step": "CH2CCC* → CH2C* + C2*", "times": "1/2", "rev-vdW-DF2": [0.79, 1.68, -3.9, -0.9, 1.3], "r²SCAN+rVV10": [0.79, 1.7, -4.2, -1.1, 1.1], "optB88-vdW": [0.6, 1.6, -3.0, -0.2, 1.9], "RPBE": [0.72, 1.64, -3.5, -0.6, 1.5], "bonds_at_the_saddle": "C–C 2.31 Å", "log10_prefactor": 13.9}, {"step": "SiH3Cl(g) → SiH3Cl*", "times": "4", "rev-vdW-DF2": [-0.44, 0.0, 5.0, 5.0, 4.9], "r²SCAN+rVV10": [-0.51, 0.0, 5.0, 5.0, 4.9], "optB88-vdW": [-0.49, 0.0, 5.0, 5.0, 4.9], "RPBE": [0.16, 0.16, 0.3, 0.9, 1.3]}, {"step": "SiH3Cl* → SiH2Cl* + H*, with no saddle by assumption", "times": "4", "note": "Many starts of SiH3Cl* fell apart as they relaxed on the learned potential PET-MAD, so the simulation lets it split and rejoin with no saddle, beside any path that has one. DFT didn't test that.", "reaction_energy_eV": {"rev-vdW-DF2": -0.92, "r²SCAN+rVV10": -1.23, "optB88-vdW": -0.77, "RPBE": -0.81}}, {"step": "SiH2Cl* → SiHCl* + H*", "times": "4", "rev-vdW-DF2": [0.05, 0.11, 12.4, 12.6, 12.7], "r²SCAN+rVV10": [0.01, 0.17, 11.8, 12.1, 12.3], "optB88-vdW": [0.07, 0.11, 12.4, 12.6, 12.7], "RPBE": [0.03, 0.05, 13.0, 13.1, 13.1], "bonds_at_the_saddle": "Si–H 2.24 Å", "log10_prefactor": 13.6}, {"step": "SiHCl* → SiCl* + H*", "times": "4", "rev-vdW-DF2": [-0.46, 0.03, 13.0, 13.0, 13.0], "r²SCAN+rVV10": [-0.69, 0.0, 13.0, 13.1, 13.1], "optB88-vdW": [-0.3, 0.14, 11.8, 12.0, 12.2], "RPBE": [-0.51, 0.0, 13.0, 13.1, 13.1], "bonds_at_the_saddle": "Si–H 2.16 Å", "log10_prefactor": 13.3}, {"step": "CH2C* → CHC* + H*", "times": "1/2", "rev-vdW-DF2": [0.41, 1.16, 2.1, 4.0, 5.4], "r²SCAN+rVV10": [0.14, 0.96, 4.3, 5.8, 6.9], "optB88-vdW": [0.56, 1.36, 0.0, 2.3, 3.9], "RPBE": [0.53, 1.21, 1.6, 3.6, 5.1], "bonds_at_the_saddle": "C–H 1.55 Å", "log10_prefactor": 14.3}, {"step": "SiCl* → Cl* + Si*", "times": "2", "rev-vdW-DF2": [0.43, 0.95, 2.8, 4.5, 5.8], "r²SCAN+rVV10": [0.47, 1.23, -0.3, 2.0, 3.6], "optB88-vdW": [0.31, 0.86, 3.8, 5.4, 6.5], "RPBE": [0.6, 1.21, 0.0, 2.2, 3.8], "bonds_at_the_saddle": "Si–Cl 2.77 Å", "log10_prefactor": 12.9}, {"step": "SiCl* + Cl* → SiCl2*", "times": "2", "rev-vdW-DF2": [0.48, 0.82, 4.3, 5.8, 6.9], "r²SCAN+rVV10": [0.7, 1.01, 2.3, 4.2, 5.5], "optB88-vdW": [0.32, 0.79, 4.6, 6.1, 7.1], "RPBE": [0.48, 0.82, 4.3, 5.8, 6.9], "bonds_at_the_saddle": "Si–Cl 2.61 Å", "log10_prefactor": 13.1}, {"step": "SiCl2* → SiCl2(g)", "times": "2", "rev-vdW-DF2": [2.17, 2.17, -5.4, -1.6, 1.0], "r²SCAN+rVV10": [2.61, 2.61, -10.1, -5.4, -2.2], "optB88-vdW": [2.15, 2.15, -5.2, -1.4, 1.2], "RPBE": [1.51, 1.51, 1.6, 4.2, 6.0], "log10_prefactor": 17.5}, {"step": "CHC* → C2* + H*", "times": "1/2", "rev-vdW-DF2": [0.43, 1.29, 0.8, 3.1, 4.6], "r²SCAN+rVV10": [0.31, 1.4, -0.4, 2.0, 3.7], "optB88-vdW": [0.41, 1.31, 0.6, 2.9, 4.5], "RPBE": [0.49, 1.3, 0.7, 2.9, 4.5], "bonds_at_the_saddle": "C–H 1.61 Å", "log10_prefactor": 14.4}, {"step": "C2* → 2 C*", "rev-vdW-DF2": [0.64, 1.59, -3.5, -0.6, 1.4], "r²SCAN+rVV10": [0.49, 1.84, -6.2, -2.8, -0.5], "optB88-vdW": [0.66, 1.55, -3.1, -0.3, 1.7], "RPBE": [0.55, 1.69, -4.5, -1.5, 0.7], "bonds_at_the_saddle": "C–C 2.17 Å", "log10_prefactor": 13.3}, {"step": "CH* + O* → HCO*", "times": "5/2", "rev-vdW-DF2": [1.52, 1.95, -7.4, -3.8, -1.3], "r²SCAN+rVV10": [1.79, 2.25, -10.7, -6.5, -3.6], "optB88-vdW": [1.5, 1.96, -7.5, -3.9, -1.4], "RPBE": [1.47, 2.02, -8.1, -4.4, -1.8], "bonds_at_the_saddle": "C–O 1.76 Å", "log10_prefactor": 13.3}, {"step": "HCO* → CO* + H*", "times": "5/2", "rev-vdW-DF2": [-0.49, 0.72, 6.4, 7.7, 8.6], "r²SCAN+rVV10": [-0.57, 0.77, 6.0, 7.3, 8.3], "optB88-vdW": [-0.44, 0.79, 5.8, 7.2, 8.2], "RPBE": [-0.67, 0.61, 7.6, 8.7, 9.4], "bonds_at_the_saddle": "C–H 1.13 Å", "log10_prefactor": 14.1}, {"step": "CO* → CO(g)", "times": "5/2", "rev-vdW-DF2": [1.72, 1.72, -1.8, 1.2, 3.3], "r²SCAN+rVV10": [1.85, 1.85, -3.2, 0.1, 2.4], "optB88-vdW": [1.71, 1.71, -1.7, 1.3, 3.4], "RPBE": [1.39, 1.39, 1.7, 4.1, 5.8], "log10_prefactor": 16.3}, {"step": "C* + H* → CH*", "times": "2", "rev-vdW-DF2": [-0.91, 0.87, 4.3, 5.9, 7.0], "r²SCAN+rVV10": [-0.86, 1.02, 2.8, 4.7, 6.0], "optB88-vdW": [-0.91, 0.89, 4.2, 5.8, 6.9], "RPBE": [-0.96, 0.9, 4.0, 5.7, 6.8], "bonds_at_the_saddle": "C–H 1.75 Å", "log10_prefactor": 13.6}, {"step": "2 H* → H2*", "times": "27/4", "values": "as above"}, {"step": "H2* → H2(g)", "times": "27/4", "values": "as above"}]}]}, "competing_reactions": {"fastest_steps_of_each_reactant_and_ligand": {"Co(acac)2*": [{"step": "Co(acac)2* → Co(acac)* + acac*", "values": "as above"}, {"step": "Co(acac)2* → Co(CH3C(O)CC(CH3)O)(acac)* + H*", "rev-vdW-DF2": [0.56, 1.27, 2.1, 4.2, 5.6], "r²SCAN+rVV10": [0.66, 1.43, 0.4, 2.8, 4.5], "optB88-vdW": [0.7, 1.3, 1.8, 3.9, 5.5], "RPBE": [0.32, 1.31, 1.7, 3.8, 5.4], "bonds_at_the_saddle": "C–H 1.83 Å", "log10_prefactor": 15.4}, {"step": "Co(acac)2* + H* → Co(acac)* + Hacac*", "note": "Its top isn't a converged saddle, but is held where a learned potential's was.", "rev-vdW-DF2": [-1.21, -9.1, -5.1, -2.4], "r²SCAN+rVV10": [-0.93, 2.24, -10.4, -6.3, -3.3], "optB88-vdW": [-0.95, 2.11, -9.0, -5.1, -2.3], "RPBE": [-1.01, 1.92, -6.9, -3.4, -0.9], "log10_prefactor": 13.5}, {"step": "Co(acac)2* → Co(acac)2(g)", "rev-vdW-DF2": [3.08, 3.08, -11.7, -6.0, -2.0], "r²SCAN+rVV10": [3.24, 3.24, -13.3, -7.3, -3.2], "optB88-vdW": [3.13, 3.13, -12.1, -6.4, -2.3], "RPBE": [0.18, 0.18, 13.0, 13.1, 13.1], "log10_prefactor": 21.1}], "SiH3Cl*": [{"step": "SiH3Cl* → SiH3Cl(g)", "rev-vdW-DF2": [0.44, 0.44, 11.3, 11.9, 12.3], "r²SCAN+rVV10": [0.51, 0.51, 10.5, 11.3, 11.7], "optB88-vdW": [0.49, 0.49, 10.8, 11.5, 11.9], "RPBE": [-0.16, 0.0, 13.0, 13.1, 13.1], "log10_prefactor": 15.7}, {"step": "SiH3Cl* → SiH2Cl* + H*", "rev-vdW-DF2": [-0.92, 0.06, 11.6, 11.6, 11.7], "r²SCAN+rVV10": [-1.23, 0.08, 11.4, 11.5, 11.5], "optB88-vdW": [-0.77, 0.05, 11.7, 11.7, 11.8], "RPBE": [-0.81, 0.05, 11.7, 11.7, 11.8], "bonds_at_the_saddle": "Si–H 1.51 Å", "log10_prefactor": 12.2}, {"step": "SiH3Cl* → SiH3* + Cl*", "rev-vdW-DF2": [-0.94, 0.48, 7.8, 8.7, 9.3], "r²SCAN+rVV10": [-1.18, 0.43, 8.3, 9.1, 9.6], "optB88-vdW": [-0.81, 0.56, 7.0, 8.0, 8.7], "RPBE": [-0.76, 0.65, 6.0, 7.2, 8.0], "bonds_at_the_saddle": "Si–Cl 2.19 Å", "log10_prefactor": 12.9}], "acac*": [{"step": "acac* → CH3C(O)CC(CH3)O* + H*", "values": "as above"}, {"step": "acac* → CH3C(CH)O* + CH3CO*", "rev-vdW-DF2": [-0.03, 0.61, 7.5, 8.6, 9.4], "r²SCAN+rVV10": [-0.15, 0.64, 7.2, 8.3, 9.1], "optB88-vdW": [-0.02, 0.61, 7.6, 8.6, 9.4], "RPBE": [-0.21, 0.52, 8.5, 9.4, 10.1], "bonds_at_the_saddle": "C–C 2.16 Å", "log10_prefactor": 14.0}, {"step": "acac* → CH3CCHC(CH3)O* + O*", "rev-vdW-DF2": [-1.22, 0.56, 7.6, 8.5, 9.2], "r²SCAN+rVV10": [-1.37, 0.56, 7.5, 8.5, 9.2], "optB88-vdW": [-1.24, 0.59, 7.2, 8.2, 8.9], "RPBE": [-1.21, 0.67, 6.4, 7.5, 8.4], "bonds_at_the_saddle": "C–O 1.78 Å", "log10_prefactor": 13.4}]}, "the_precursor_alone": {"about": "One dose and purge of the precursor on the clean face at 400 °C, in rev-vdW-DF2's simulation.", "gases_given_off_less_taken_up_per_nm2": {"H2(g)": 4.1, "Co(acac)2(g)": -1.1, "C2H2(g)": 0.23, "CH3CCH(g)": 0.22}, "left_on_each_nm2": {"Si*": 7.1, "O*": 4.2, "Co*": 3.9, "CH2CCCCH*": 1.5, "CH2CCC*": 0.47, "C2*": 0.13}, "one_of_its_routes": "Co(acac)2(g) → Co* + 2 CH2CCCCH* + 4 H2(g) + 4 O*", "steps": [{"step": "Co(acac)2(g) → Co(acac)2*", "values": "as above"}, {"step": "Co(acac)2* → Co(acac)* + acac*", "values": "as above"}, {"step": "Co(acac)* → Co(CH3C(O)CC(CH3)O)* + H*", "values": "as above"}, {"step": "Co(CH3C(O)CC(CH3)O)* → Co* + CH3C(O)CC(CH3)O*", "values": "as above"}, {"step": "acac* → CH3C(O)CC(CH3)O* + H*", "values": "as above"}, {"step": "CH3C(O)CC(CH3)O* → CH3CCC(CH3)O* + O*", "times": "2", "values": "as above"}, {"step": "CH3CCC(CH3)O* → CH3CCCCH3* + O*", "times": "2", "values": "as above"}, {"step": "CH3CCCCH3* → CH3CCCCH2* + H*", "times": "2", "values": "as above"}, {"step": "CH3CCCCH2* → CH2CCCCH2* + H*", "times": "2", "values": "as above"}, {"step": "CH2CCCCH2* → CH2CCCCH* + H*", "times": "2", "values": "as above"}, {"step": "2 H* → H2*", "times": "4", "values": "as above"}, {"step": "H2* → H2(g)", "times": "4", "values": "as above"}]}, "by_thermodynamics": {"about": "Each reactant's most favourable overall reaction by itself or with the film, whatever its rate, among the calculated solids and this network's gases, by rev-vdW-DF2's free energy at 300 °C.", "Co(acac)2": {"reaction": "13 CoSi2(s) + Co(acac)2(g) → 14 CoSi(s) + 2 SiO2(s) + 10 SiC(s) + 7 H2(g)", "electronic energy, and free energy at 200, 300 and 400 °C with each gas at 1 bar, in eV": {"rev-vdW-DF2": [-13.3, -16.89, -17.33, -17.77], "r²SCAN+rVV10": [-13.36, -16.95, -17.39, -17.83], "optB88-vdW": [-13.88, -17.47, -17.92, -18.35], "RPBE": [-9.16, -12.75, -13.19, -13.63]}, "agreement": "The functionals agree on the sign at 300 °C, where they differ by up to 4.73 eV, or 29% of its mean size."}, "SiH3Cl": {"reaction": "SiH3Cl(g) → 3/4 Si(s) + 1/4 SiCl4(g) + 3/2 H2(g)", "electronic energy, and free energy at 200, 300 and 400 °C with each gas at 1 bar, in eV": {"rev-vdW-DF2": [-0.21, -0.53, -0.59, -0.65], "r²SCAN+rVV10": [-0.18, -0.5, -0.56, -0.62], "optB88-vdW": [-0.17, -0.5, -0.56, -0.62], "RPBE": [-0.01, -0.33, -0.39, -0.45]}, "agreement": "The functionals agree on the sign at 300 °C, where they differ by up to 0.20 eV, or 38% of its mean size."}}, "decomposition_in_the_gas": {"method": "Single points in Gaussian bases in our DFT code, on PBE0-D3(BJ) structures, for the single steps that a search with the learned potential OrbMol-v2 found likeliest. Saddles have transition-state theory's rates, and bonds that break without one a ceiling, from rejoining at every collision. The rates are for 10 Pa of the vapour in 100 Pa of N2, and are forward ones alone, so less is lost where the products rejoin. Surfaces, chains and routes of several steps aren't counted, and can be far faster. Against 5 measured rates of silanes' and aluminium alkyls' eliminations at high pressure, the rates were off by a mean factor of 18.1 in ωB97M-V, 19.8 in PBE0-D3(BJ) and 86.0 in r²SCAN-D4. As free-energy barriers, in ωB97M-V, 8 differences between them of over 0.2 eV (0.68 on average) were 29% off, and 100% had the right sign. So ωB97M-V missed our pass mark (tenfold, with differences under 50% off and 85% right in sign). No transition metal's rate was checked, nor the slowing at low pressure. These rates aren't in the simulation.", "Co(acac)2": {"fastest_at_400_°C": "Co(acac)2 → Co(acac)(CH3) + CH3C(O)CHCO", "log10 of a ceiling on the calculated channels' forward rate per second at 200, 300 and 400 °C": {"ωB97M-V": [-13.3, -8.4, -4.9], "PBE0-D3(BJ)": [-13.6, -8.6, -5.1], "r²SCAN-D4": [-11.6, -6.2, -3.0], "ωB97M(2)": [-12.9, -8.0, -4.6]}}, "SiH3Cl": {"fastest_at_400_°C": "SiH3Cl → SiHCl + H2", "log10 of the calculated channels' forward rate per second at 200, 300 and 400 °C": {"ωB97M-V": [-16.1, -11.2, -7.7], "PBE0-D3(BJ)": [-14.9, -10.2, -6.9], "r²SCAN-D4": [-14.4, -9.8, -6.6], "ωB97M(2)": [-17.2, -12.1, -8.5], "CCSD(T)": [-16.5, -11.5, -8.0]}}}}, "simulated_growth": {"about": "Simulated every 25 °C. Growth is the metal's atoms a nm² in the last cycle, and counts from 0.15. It's unlimited, as in chemical vapour deposition, if it's over 30 or if a dose of the precursor by itself still deposits over a quarter as much after 200 to 1,900 s of it, on the shared steps, which lack any traps or routes that this cycle's add. That deposit may then still be changing, by tenfold or more. What one reactant deposits otherwise is named at about that share, and etching is a net loss of the metal. Such rates assume an endless supply of gas. Self-limited growth needn't be saturated, since the cycle may clear the residues that stop a reactant by itself. A window is where growth is self-limited, the metal's share of the deposit is within 9 at.% of the film's, the precursor doesn't go on depositing with its residues, and no foreign solid is named. One is named only if it's favoured at the end of every dose (in unlimited growth, of the precursor's), among the elements and the incomplete set of compounds, nearly all binary, that were calculated. The face also has to hold over one atom a nm² of each of its foreign elements, even if only in whole ligands, so a solid may be favoured within a window too. Of several, the one that gains most for each of its atoms is named, though another may be more stable. All four functionals put every checked deposition from a halide, a carbonyl or RuO4 too far uphill, by about half of its enthalpy's mean size, so a lack of growth, or etching, may be false even where they agree.", "doubt": "The precursor's carbon has no sink in the model's main runs, so any that stays shuts the face, and limits the growth by assumption. A lack of deposition by the precursor alone, or a window's upper end, is therefore no sign that it's stable. In the other limit, if its carbon can also become graphite with no barrier, which may be too easy, the precursor alone still stops up to 650 °C in rev-vdW-DF2. Other residues, or fragments that don't reach bare C, can still shut the face, so that is no sign of stability either. Each functional takes free Co(acac)2 at its own lowest spin, with 1 unpaired electron in rev-vdW-DF2, but 3 in r²SCAN+rVV10. On the face they all began from rev-vdW-DF2's spin, so one that favours another may bind it too weakly, by up to several tenths of an eV. Near or below the simulated amounts of O* and SiCl*, DFT's layers rebuild the face or react, so their saturation is unsure, and a real face may go on reacting.", "rev-vdW-DF2": {"outcomes": {"50 °C": "no growth of CoSi2, with solid SiC favoured", "75 to 100 °C": "no growth of CoSi2, with solid C favoured", "125 °C": "no growth of CoSi2, with solid SiC favoured", "150 °C": "no growth of CoSi2, with solid C favoured", "175 to 650 °C": "no growth of CoSi2, with solid SiC favoured"}, "°C": [100, 150, 200, 250, 300, 350, 400], "Co in a cycle": [0, 0, 0, 0, 0, 0, 0], "Si in a cycle": [0, 0, 0, 0, 0, 0, 0], "Co from the precursor alone, with no sink for its carbon": [0, 0, 0, 0, 0, 0, 0], "Co from the precursor alone, if its residues can form solids, and its carbon graphite, with no barrier": [0, 0, 0, 0, 0, 0.019, 0.0069], "still_changing_in_the_last_cycle": "550 to 600 °C", "C left in broken ligands by its first dose": [20, 19, 15, 9.4, 9.5, 9.6, 9.5], "at_400_°C_where_the_cycles_give_no_growth": {"left_on_each_nm2": {"Si*": 16, "O*": 4.3, "CH2CCC*": 1.7, "C2*": 1.0}, "most_limiting_step": "None was confirmed. Making CH2CCCCH2* → CH2CCCCH2(g) ten times faster both ways raises the growth a few cycles later from 3e-06 to 7e-06, the most of 32 tried that pile up no residue, but that gain fades. Over the last 20 of 200 more cycles the mean growth is 6e-07 with that haste, and 2.6e-07 without. No other step was followed so long."}}, "r²SCAN+rVV10": {"outcomes": {"50 °C": "no growth of CoSi2, with solid SiO2 favoured", "75 to 200 °C": "no growth of CoSi2, with solid C favoured", "225 to 650 °C": "no growth of CoSi2, with solid SiC favoured"}, "°C": [100, 150, 200, 250, 300, 350, 400], "Co in a cycle": [0, 0, 0, 0, 0, 0, 0], "Si in a cycle": [0, 0, 0, 0, 0, 0, 0], "Co from the precursor alone, with no sink for its carbon": [0, 0, 0, 0, 0, 0, 0], "Co from the precursor alone, if its residues can form solids, and its carbon graphite, with no barrier": [0, 0, 0, 0, 0, 0, 0.015], "C left in broken ligands by its first dose": [12, 12, 10, 10, 10, 10, 9.7], "at_400_°C_where_the_cycles_give_no_growth": {"left_on_each_nm2": {"Si*": 16, "O*": 4.7, "CH2CCC*": 1.4, "C2*": 1.4}, "most_limiting_step": "The face is still slowly filling with C and O, of which the doses remove less than they bring."}}, "optB88-vdW": {"outcomes": {"50 to 75 °C": "no growth of CoSi2, with solid C favoured", "100 to 525 °C": "no growth of CoSi2, with solid SiC favoured", "550 to 600 °C": "no growth of CoSi2, with solid C favoured", "625 to 650 °C": "self-limited growth, with solid C favoured"}, "°C": [100, 150, 200, 250, 300, 350, 400], "Co in a cycle": [0, 0, 0, 0, 0, 0, 0], "Si in a cycle": [0, 0, 0, 0, 0, 0, 0], "Co from the precursor alone, with no sink for its carbon": [0, 0, 0, 0, 0, 0, 0], "Co from the precursor alone, if its residues can form solids, and its carbon graphite, with no barrier": [0, 0, 0, 0, 0, 0, 0], "C left in broken ligands by its first dose": [22, 20, 12, 7.9, 8.8, 8.7, 8.4], "at_400_°C_where_the_cycles_give_no_growth": {"left_on_each_nm2": {"Si*": 15, "O*": 4.8, "CH2CCC*": 1.6, "C2*": 0.77}, "most_limiting_step": "Co(acac)2* → Co(acac)* + acac*, in the dose and purge of Co(acac)2. Its barrier on the bare face is 0.90 eV. Made ten times faster both ways, it raises the growth a few cycles later from 1.4e-07 to 1.3e-06, the most of 34 tried that pile up no residue. Over the last 20 of 200 more cycles the mean growth is 4.8e-07 with that haste, and 4.9e-08 without."}}, "RPBE": {"outcomes": {"50 to 650 °C": "no growth of CoSi2"}, "°C": [100, 150, 200, 250, 300, 350, 400], "Co in a cycle": [0, 0, 0, 0, 0, 0, 0], "Si in a cycle": [0.0085, 0.0092, 0, 0, 0, 0, 0], "Co from the precursor alone, with no sink for its carbon": [0, 0, 0, 0, 0, 0, 0], "Co from the precursor alone, if its residues can form solids, and its carbon graphite, with no barrier": [0, 0, 0, 0, 0, 0, 0], "still_changing_in_the_last_cycle": "100 and 150 °C", "C left in broken ligands by its first dose": [0.0076, 0.0057, 0, 0, 0, 0, 0], "at_400_°C_where_the_cycles_give_no_growth": {"left_on_each_nm2": {"Si*": 15, "O*": 0.38, "C2*": 0.12}}}, "rev-vdW-DF2, if every adsorbate crowds every other": {"50 to 125 °C": "no growth of CoSi2, with solid C favoured", "150 to 550 °C": "no growth of CoSi2, with solid SiO2 favoured", "575 to 650 °C": "no growth of CoSi2"}, "rev-vdW-DF2, if a metal atom can join or leave the film with one halogen, as at a kink": {"50 °C": "no growth of CoSi2, with solid SiC favoured", "75 to 100 °C": "no growth of CoSi2, with solid C favoured", "125 °C": "no growth of CoSi2, with solid SiC favoured", "150 °C": "no growth of CoSi2, with solid C favoured", "175 to 650 °C": "no growth of CoSi2, with solid SiC favoured"}}, "one_simulated_cycle": {"about": "Cycle 100 of rev-vdW-DF2's simulation at 400 °C, on each nm². Only the largest amounts are given.", "doses": [{"dose": "Co(acac)2", "gases_given_off_less_taken_up": {}, "left_after_its_purge": {"Si*": 16, "O*": 4.3, "CH2CCC*": 1.7, "C2*": 1.0}, "change_in_solids": {}}, {"dose": "SiH3Cl", "gases_given_off_less_taken_up": {}, "left_after_its_purge": {"Si*": 16, "O*": 4.3, "CH2CCC*": 1.7, "C2*": 1.0}, "change_in_solids": {}}]}, "simulated_window_up_to_400_°C": {"rev-vdW-DF2": "none", "r²SCAN+rVV10": "none", "optB88-vdW": "none", "RPBE": "none", "agreement": "No functional has one.", "rev-vdW-DF2, if every adsorbate crowds every other": "none", "rev-vdW-DF2, if a metal atom can join or leave the film with one halogen, as at a kink": "none"}}